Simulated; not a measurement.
{"formula": "Gd3WO6(BO3)", "space_group": "P6_3", "property": "phonon spectrum", "method": {"name": "harmonic phonons by finite displacements in r²SCAN", "program": "The DFT code for the forces and phonopy 4.13 for the interpolation, with our own scripts for the force constants and sums", "known_error": "In our tests of r²SCAN on magnetic insulators, mostly with a U, the highest optical frequency at Γ, without any longitudinal shift, was typically 1% from the measured one and at worst 35% (17 crystals), and the entropy, which lacks the spins' part, up to 22% too low (4)."}, "notes": ["The force constants are from frozen waves at 8 distinct wavevectors, on a superlattice that is at least 10 Å across.", "Its magnetic state has less symmetry than its space group, as has any distortion that comes with it, which can split modes, and where it makes two kinds of one named point, the softer is listed.", "The LO–TO splitting is from Born charges and ε∞ found by perturbation theory with PBEsol+U, on the crystal as relaxed in PBEsol+U, with a U of 6.2 eV on W, so the longitudinal modes and the highest frequency are less sure than the rest.", "The optical frequencies at Γ are without the shift of the longitudinal modes.", "The sums over the modes are given whether or not the crystal survives to each temperature, and leave out anharmonicity, thermal expansion and the spins' part.", "The forces are those of its calculated ferrimagnetic order at 0 K.", "An instability between the calculated wavevectors could be missed, as could a weak one to a uniform strain.", "The Debye temperature is that of a Debye spectrum with the same mean frequency, and can lie far from the usual one, which rests on the sound waves.", "The dispersion's lines are in the reciprocal axes of the conventional cell, and run from Γ up to the wave that doubles the primitive cell. A point with * is interpolated, which is least sure for the lowest branches, and can make a real mode imaginary. At ζ = 0 the longitudinal modes have their shift for that direction. The moments make some equivalent directions unlike. Each line is only one of those, and its indices don't say which.", "The values leave out spin–orbit coupling.", "The remaining notes are on the crystal's structure and ground state.", "In a wide-gap oxide of Ti, V, Nb, Ta, Mo or W, the gap in r²SCAN is typically 0 to 15% below the measured edge of absorption, by our tests.", "r²SCAN can choose the wrong magnetic order, or give one to a crystal that really has none."], "caution": "The crystal's structure or ground state is in some doubt; see the notes after the results.", "values": {"has_imaginary_modes": false, "highest_frequency_cm-1": 1361, "optical_frequencies_at_gamma_cm-1": [89, 94, 95, 95, 96, 96, 102, 109, 109, 120, 120, 120, 128, 134, 134, 150, 155, 155, 173, 173, 183, 183, 207, 207, 208, 208, 224, 246, 246, 247, 253, 253, 254, 256, 289, 289, 292, 293, 293, 298, 308, 308, 361, 361, 362, 379, 386, 393, 393, 431, 431, 491, 491, 493, 493, 538, 551, 551, 558, 558, 565, 572, 594, 594, 594, 610, 610, 676, 680, 680, 690, 690, 785, 824, 829, 942, 952, 1276, 1276, 1328, 1328], "highest_longitudinal_frequency_at_gamma_cm-1": 1361, "frequencies_at_zone_boundary_cm-1": {"M": [56, 58, 60, 63, 82, 85, 89, 97, 98, 103, 106, 107, 112, 114, 124, 133, 136, 142, 151, 152, 164, 168, 171, 183, 191, 194, 220, 220, 229, 230, 232, 240, 245, 257, 260, 261, 263, 274, 276, 287, 292, 296, 298, 303, 326, 363, 364, 366, 380, 383, 393, 432, 437, 452, 492, 501, 507, 516, 541, 546, 548, 557, 560, 562, 579, 580, 600, 611, 617, 617, 660, 671, 676, 699, 753, 785, 825, 827, 942, 952, 1275, 1277, 1330, 1360], "A": [70, 70, 81, 81, 87, 87, 96, 96, 102, 102, 110, 110, 125, 125, 130, 130, 136, 136, 168, 168, 171, 171, 186, 186, 199, 199, 201, 201, 213, 213, 233, 233, 237, 237, 256, 256, 293, 293, 310, 310, 316, 316, 322, 322, 329, 329, 340, 340, 398, 398, 417, 417, 464, 464, 480, 480, 506, 506, 544, 544, 545, 545, 557, 557, 598, 598, 608, 608, 630, 630, 653, 653, 699, 699, 749, 749, 836, 836, 947, 947, 1298, 1298, 1298, 1298], "L": [70, 70, 78, 78, 89, 89, 97, 97, 98, 98, 111, 111, 120, 120, 140, 140, 144, 144, 162, 162, 168, 168, 178, 178, 198, 198, 214, 214, 220, 220, 236, 236, 239, 239, 244, 244, 289, 289, 306, 306, 310, 310, 324, 324, 330, 330, 344, 344, 405, 405, 415, 415, 450, 450, 491, 491, 504, 504, 540, 540, 554, 554, 557, 557, 590, 590, 602, 602, 632, 632, 672, 672, 687, 687, 750, 750, 833, 833, 947, 947, 1298, 1298, 1301, 1301]}, "dispersion_cm-1": {"(ζ, 0, 0)": {"ζ = 0": [0, 0, 0, 89, 94, 95, 95, 97, 97, 102, 109, 109, 120, 120, 122, 128, 134, 134, 150, 155, 166, 173, 173, 183, 183, 207, 208, 208, 224, 225, 246, 246, 247, 253, 254, 256, 258, 289, 292, 293, 293, 298, 300, 308, 329, 361, 361, 362, 379, 386, 393, 431, 431, 454, 491, 493, 493, 522, 538, 551, 551, 558, 559, 565, 572, 594, 594, 594, 610, 618, 676, 680, 680, 690, 746, 785, 824, 829, 942, 952, 1276, 1276, 1328, 1361], "ζ = 1/4*": [29, 33, 54, 81, 84, 87, 91, 98, 99, 103, 108, 111, 113, 116, 120, 131, 135, 144, 152, 159, 160, 168, 171, 182, 186, 204, 213, 215, 225, 227, 242, 243, 249, 253, 257, 259, 260, 281, 286, 289, 293, 295, 301, 305, 328, 362, 363, 364, 379, 384, 393, 432, 434, 453, 490, 497, 501, 519, 543, 547, 548, 556, 560, 567, 572, 587, 599, 603, 610, 619, 671, 674, 676, 696, 750, 785, 824, 828, 942, 952, 1275, 1276, 1329, 1360], "ζ = 1/2": [56, 58, 60, 63, 82, 85, 89, 97, 98, 103, 106, 107, 112, 114, 124, 133, 136, 142, 151, 152, 164, 168, 171, 183, 191, 194, 220, 220, 229, 230, 232, 240, 245, 257, 260, 261, 263, 274, 276, 287, 292, 296, 298, 303, 326, 363, 364, 366, 380, 383, 393, 432, 437, 452, 492, 501, 507, 516, 541, 546, 548, 557, 560, 562, 579, 580, 600, 611, 617, 617, 660, 671, 676, 699, 753, 785, 825, 827, 942, 952, 1275, 1277, 1330, 1360]}, "(ζ, ζ, 0)": {"ζ = 0": [0, 0, 0, 89, 94, 95, 95, 97, 97, 102, 109, 109, 120, 120, 122, 128, 134, 134, 150, 155, 166, 173, 173, 183, 183, 207, 208, 208, 224, 225, 246, 246, 247, 253, 254, 256, 258, 289, 292, 293, 293, 298, 300, 308, 329, 361, 361, 362, 379, 386, 393, 431, 431, 454, 491, 493, 493, 522, 538, 551, 551, 558, 559, 565, 572, 594, 594, 594, 610, 618, 676, 680, 680, 690, 746, 785, 824, 829, 942, 952, 1276, 1276, 1328, 1361], "ζ = 1/3*": [58, 58, 66, 66, 66, 71, 99, 101, 101, 101, 108, 108, 120, 122, 122, 131, 131, 145, 145, 150, 161, 172, 172, 178, 196, 203, 203, 227, 227, 231, 238, 238, 246, 256, 257, 257, 264, 275, 275, 286, 293, 293, 300, 313, 313, 364, 364, 367, 381, 381, 394, 431, 445, 445, 499, 504, 504, 516, 540, 548, 548, 555, 555, 570, 578, 578, 607, 607, 619, 619, 651, 676, 685, 685, 756, 785, 826, 826, 942, 952, 1276, 1276, 1345, 1345], "ζ = 1/2": [56, 58, 60, 63, 82, 85, 89, 97, 98, 103, 106, 107, 112, 114, 124, 133, 136, 142, 151, 152, 164, 168, 171, 183, 191, 194, 220, 220, 229, 230, 232, 240, 245, 257, 260, 261, 263, 274, 276, 287, 292, 296, 298, 303, 326, 363, 364, 366, 380, 383, 393, 432, 437, 452, 492, 501, 507, 516, 541, 546, 548, 557, 560, 562, 579, 580, 600, 611, 617, 617, 660, 671, 676, 699, 753, 785, 825, 827, 942, 952, 1275, 1277, 1330, 1360]}, "(0, 0, ζ)": {"ζ = 0": [0, 0, 0, 89, 94, 95, 95, 97, 97, 102, 109, 109, 120, 120, 120, 130, 134, 134, 155, 155, 167, 173, 173, 183, 190, 207, 207, 208, 208, 227, 246, 246, 247, 253, 253, 256, 275, 289, 289, 292, 293, 293, 300, 308, 308, 361, 361, 362, 386, 393, 393, 431, 431, 479, 491, 491, 493, 493, 543, 551, 551, 558, 558, 572, 594, 594, 594, 610, 610, 619, 680, 680, 690, 690, 710, 785, 824, 847, 942, 953, 1276, 1276, 1328, 1328], "ζ = 1/4*": [40, 43, 78, 86, 87, 93, 95, 98, 98, 105, 108, 111, 120, 126, 127, 129, 131, 136, 161, 168, 169, 169, 179, 184, 185, 197, 203, 209, 217, 229, 233, 233, 245, 246, 250, 272, 284, 287, 293, 298, 303, 304, 306, 308, 335, 348, 349, 353, 395, 399, 417, 419, 429, 476, 480, 488, 490, 519, 541, 543, 555, 555, 557, 560, 593, 604, 606, 609, 610, 628, 649, 677, 694, 700, 721, 776, 827, 844, 944, 951, 1282, 1282, 1318, 1318], "ζ = 1/2": [70, 70, 81, 81, 87, 87, 96, 96, 102, 102, 110, 110, 125, 125, 130, 130, 136, 136, 168, 168, 171, 171, 186, 186, 199, 199, 201, 201, 213, 213, 233, 233, 237, 237, 256, 256, 293, 293, 310, 310, 316, 316, 322, 322, 329, 329, 340, 340, 398, 398, 417, 417, 464, 464, 480, 480, 506, 506, 544, 544, 545, 545, 557, 557, 598, 598, 608, 608, 630, 630, 653, 653, 699, 699, 749, 749, 836, 836, 947, 947, 1298, 1298, 1298, 1298]}}, "density_of_states": {"bin_width_cm-1": 100, "percent_of_modes": [10, 20, 18, 11, 8, 12, 9, 2, 2, 2, 0, 0, 2, 2]}, "mean_frequency_cm-1": 402, "mean_frequency_by_element_cm-1": {"Gd": 133, "W": 200, "B": 915, "O": 458}, "debye_temperature_of_the_mean_frequency_K": 772, "widest_gap_cm-1": 322, "branch_groups": [{"branches": 48, "range_cm-1": [0, 367], "kinetic_energy_percent": {"O": 50, "Gd": 37, "W": 11}}, {"branches": 10, "range_cm-1": [379, 522], "kinetic_energy_percent": {"O": 93}}, {"branches": 12, "range_cm-1": [538, 632], "kinetic_energy_percent": {"O": 96}}, {"branches": 4, "range_cm-1": [646, 701], "kinetic_energy_percent": {"O": 85, "B": 12}}, {"branches": 2, "range_cm-1": [710, 785], "kinetic_energy_percent": {"B": 54, "O": 44}}, {"branches": 2, "range_cm-1": [824, 847], "kinetic_energy_percent": {"O": 99}}, {"branches": 2, "range_cm-1": [942, 953], "kinetic_energy_percent": {"O": 100}}, {"branches": 4, "range_cm-1": [1275, 1361], "kinetic_energy_percent": {"B": 73, "O": 27}}], "zero_point_energy_meV_per_atom": 74.8, "vibrational_free_energy_meV_per_atom": {"50 K": 75, "100 K": 73, "200 K": 63, "298 K": 46, "600 K": -41, "1000 K": -210}, "vibrational_entropy_J_per_K_mol_atoms": {"50 K": 1.6, "100 K": 5.5, "200 K": 13.4, "298 K": 19.9, "600 K": 34.3, "1000 K": 46.2}, "isochoric_heat_capacity_J_per_K_mol_atoms": {"50 K": 3.4, "100 K": 8.3, "200 K": 14.6, "298 K": 18.2, "600 K": 22.5, "1000 K": 23.9}, "isochoric_specific_heat_at_298_K_J_per_g_K": 0.314, "mean_on_site_force_constant_N_per_m": {"Gd": 207, "W": 673, "B": 642, "O": 251}, "rms_displacement_along_one_axis_at_298_K_Å": {"Gd": 0.068, "W": 0.058, "B": 0.072, "O": 0.085}, "rms_displacement_along_one_axis_at_0_K_Å": {"Gd": 0.031, "W": 0.026, "B": 0.051, "O": 0.056}, "rms_displacement_by_axis_at_298_K_Å": {"Gd": {"c": 0.067, "perpendicular to c": 0.069}, "W": {"c": 0.057, "perpendicular to c": 0.059}, "B": {"c": 0.074, "perpendicular to c": 0.071}, "O": {"c": 0.084, "perpendicular to c": 0.085}}}, "structure": {"cell": {"a": 8.555, "c": 5.414}, "sites": [["Gd", "6c", 0.083, 0.3583, 0], ["W", "2b", "1/3", "2/3", 0.4585], ["B", "2a", 0, 0, 0.3376], ["O", "6c", 0.0507, 0.1793, 0.3465], ["O", "6c", 0.1353, 0.619, 0.2282], ["O", "6c", 0.1988, 0.7312, 0.6648]], "relaxed_in": "r²SCAN", "starting_structure": "a calculated one from the Materials Project"}, "ground_state": {"method": "r²SCAN", "program": "dft", "energy_above_hull_meV_per_atom": 0, "magnetic_order": "ferrimagnetic", "kind_of_order_is_decided_in_this_method": false}, "notes_on_the_results": {"notes": ["The zone's boundary is listed only where a wave doubles the cell. The softest mode there has 61% of its kinetic energy on Gd, 21% on O and 15% on W.", "The remaining notes are on the crystal's structure and ground state.", "The magnetic order is undecided, since the lowest states are too close to rank with confidence.", "The gap depends on the order: in r²SCAN and on the same k-points, another state, with opposed spins and no net moment, has a gap that is 0.07 eV wider."]}, "run_times": {"this_property": ["r²SCAN single point, 383 runs (spin-polarised): from 39 s (28 atoms, 64 k-points) to 2.6 min (56 atoms, 32 k-points) on 16 vCPUs, summing to 9.1 h.", "PBEsol+U single point (28 atoms, 45 k-points, spin-polarised): 52 s on 4 vCPUs (AMD EPYC).", "PBEsol+U single point (28 atoms, 120 k-points, spin-polarised): 33 s on 16 vCPUs (AMD EPYC).", "PBEsol+U relaxation (28 atoms, 45 k-points, spin-polarised, 7 steps): 40 s on 16 vCPUs (AMD EPYC).", "PBEsol+U single point with band energies, 2 runs (28 atoms, 120 k-points, spin-polarised): 45 s (bands at 21 k-points) and 77 s (bands at 86 k-points) on 16 vCPUs (AMD EPYC).", "PBEsol+U DFPT permittivity and Born charges with their ground state (28 atoms, 32 k-points, further k-points of its own for the field's response, spin-polarised): 99 s on 16 vCPUs (AMD EPYC).", "phonopy, phonon spectrum and thermal properties from given force constants (28 atoms): 9 s on 4 vCPUs (AMD EPYC).", "phonopy, phonon density of states from given force constants (28 atoms): 4 s on 4 vCPUs (AMD EPYC).", "phonopy, phonon dispersion from given force constants (28 atoms): 2 s on 4 vCPUs (AMD EPYC).", "Together these used 147 vCPU-hours."]}}